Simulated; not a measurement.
{"formula": "Zr2CuAl3", "space_group": "P6_3/mmc", "property": "orbital make-up of the electronic states", "method": {"name": "r²SCAN, with Löwdin's projections of the states", "program": "our DFT code", "known_error": "In our tests on 61 crystals, our DFT code and VASP agreed within 0.05 eV on a centre and 1 point on a share nine times in ten, but another choice of orbitals often changes a share by 10 to 60% of itself, and typically moves a centre by 0.1 eV, or by 0.3 for an early metal's d and 0.7 for a metal's p."}, "notes": ["Our DFT code projects the states on free atoms' orbitals, made orthogonal by Löwdin's method, and our own script averages over energy, so counts and shares are approximate.", "A shell's centre is the mean energy of the middle 80% of its filled states, over all its element's atoms, and its marks are the means around their 10% and 90% points. Its count includes its share of the bonds, so a formally empty shell has one too.", "Energies are from the Fermi level, and states are counted down to −12 eV, or −17 for Zr 4d and Al 3p. A shell may have gaps between its marks, so its centre is a mean and needn't be a level. Weight in a distant band can pull a mark far out, and the centre too.", "Densities of states are of both spins, and are converged to about 5%, except beside narrow peaks and in dips. Those at the Fermi level are averaged over about 0.1 eV, so beside a steep edge they take in its tail.", "The rest of the states lies in shells that aren't named, such as most elements' outer s, or in no orbital, as between the atoms. Most metals' empty p shells aren't projected on, so their neighbours' counts and shares take in part of that weight.", "The remaining notes are on the crystal's structure and ground state.", "r²SCAN can give a metal moments that are too large, or that the real one lacks, and can choose the wrong order."], "structure": {"cell": {"a": 5.319, "c": 8.274}, "sites": [["Zr", "4f", "1/3", "2/3", 0.0686], ["Cu", "2a", 0, 0, 0], ["Al", "6h", 0.8316, 0.6632, 0.25]], "relaxed_in": "r²SCAN", "starting_structure": "a calculated one from the Alexandria database"}, "values": {"filled_shells": {"Zr 4d": {"electrons_per_atom": 3.2, "centre_eV": -1.67, "lower_mark_eV": -4.8, "upper_mark_eV": -0.3}, "Cu 3d": {"electrons_per_atom": 9.7, "centre_eV": -3.52, "lower_mark_eV": -4.2, "upper_mark_eV": -2.6}, "Al 3p": {"electrons_per_atom": 2.4, "centre_eV": -3.25, "lower_mark_eV": -7.1, "upper_mark_eV": -0.9}}, "states_at_the_fermi_level_per_eV_per_atom": 0.48, "mean_states_per_eV_per_atom_in_ranges_from_the_fermi_level": {"−1.5 to 0 eV": 0.66, "−0.3 to 0 eV": 0.52, "0 to 0.3 eV": 0.5, "0 to 1.5 eV": 0.4}, "shares_at_the_fermi_level_percent": {"Zr 4d": 67, "Al 3p": 18, "Cu 3d": 4, "the rest": 11}, "states_at_the_fermi_level_per_eV_per_atom_of_its_element": {"Zr 4d": 0.96, "Cu 3d": 0.12, "Al 3p": 0.17}}, "ground_state": {"method": "r²SCAN", "program": "our DFT code", "energy_above_hull_meV_per_atom": 0, "magnetic_order": "ferromagnetic"}, "notes_on_the_results": {"notes": ["Within 1.5 eV of the Fermi level the density of states, per eV and atom and averaged over about 0.1 eV, is highest (0.79) at −0.70 eV. Within 1.5 eV of the Fermi level it is lowest (0.28) at +1.10 eV."]}, "run_times": {"this_property": ["Our DFT code, r²SCAN single point with density of states (12 atoms, 320 k-points, 1,568-point k-mesh for the density of states, spin-polarised): 31 s on 16 vCPUs (AMD EPYC)."]}}